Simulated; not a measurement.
{"formula": "Ti6Mn5Ir", "space_group": "Immm", "property": "plasma frequency and Fermi velocity", "method": {"name": "r²SCAN", "program": "The DFT code and BoltzTraP2 26.3.1", "known_error": "In our tests on 28 metals, its plasma frequencies missed the measured ones by 13% in the median and were mostly too high, most of all in the magnets Fe and FeSn, at 1.7 and 2.6 times the measured."}, "notes": ["BoltzTraP2 interpolated the bands from 210 irreducible k-points. The sums over the Fermi surface are at 300 K, without spin–orbit coupling. The plasma frequency is Drude's, unscreened. All electrons are taken to have one mean free path λ, which isn't calculated. Correlations that make electrons heavier are left out.", "These are the figures of the magnetic order that is given, and can change much with that order.", "The remaining notes are on the crystal's structure and ground state.", "r²SCAN can give a metal moments that are too large, or that the real one lacks, and can choose the wrong order."], "values": {"plasma_frequency_eV": 4.26, "rms_fermi_velocity_1e5_m_per_s": 3.85, "resistivity_times_mean_free_path_1e-16_ohm_m2": 11.7, "lowest_plasma_frequency_eV": 4.07, "highest_plasma_frequency_eV": 4.61, "resistivity_times_mean_free_path_along_best_axis_1e-16_ohm_m2": 9.96, "resistivity_times_mean_free_path_along_worst_axis_1e-16_ohm_m2": 13.0, "spin_polarisation_of_current_percent": -22}, "structure": {"cell": {"a": 4.27, "b": 6.042, "c": 12.769}, "sites": [["Ti", "4g", 0, 0.2438, 0], ["Ti", "8l", 0, 0.2531, 0.3312], ["Mn", "2b", 0, 0.5, 0.5], ["Mn", "4i", 0, 0, 0.1665], ["Mn", "4j", 0.5, 0, 0.3316], ["Ir", "2c", 0.5, 0.5, 0]], "relaxed_in": "r²SCAN", "starting_structure": "a calculated one from the Alexandria database"}, "ground_state": {"method": "r²SCAN", "program": "dft", "energy_above_hull_meV_per_atom": 0, "magnetic_order": "ferrimagnetic"}, "notes_on_the_results": {"notes": ["The plasma frequency is 4.61 eV along b, 4.08 along c and 4.07 along a, with a root mean square of 4.26.", "The resistivity times λ is 9.96 × 10⁻¹⁶ Ω m² along b, 12.7 along a and 13.0 along c, with a harmonic mean of 11.7.", "The mean plasma frequency is 2.65 eV for the majority spin and 3.33 eV for the minority spin, which add in squares. In these sums the two spins have 0.08 and 0.56 states per eV and atom, with root-mean-square velocities of 6.87 and 3.22 × 10⁵ m/s. With one relaxation time, the current's spin polarisation is 22%, in favour of the minority spin."]}, "run_times": {"this_property": ["r²SCAN single point with band energies, 3 runs (12 atoms, 540 k-points, spin-polarised): from 19 s (bands at 93 k-points) to 49 s (bands at 320 k-points) on 16 vCPUs (AMD EPYC), summing to 1.8 min.", "BoltzTraP2, band interpolation and Boltzmann transport, 2 runs (12 atoms, 18 bands): 9 s (93 irreducible k-points) and 9 s (210 irreducible k-points) on 4 vCPUs (AMD EPYC).", "Together these used 29 vCPU-minutes."]}}